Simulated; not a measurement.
{"formula": "La3Ga4Ge4", "space_group": "P2/m", "property": "Bader charges", "method": {"name": "r²SCAN, with Bader's analysis of the density", "program": "our DFT code", "known_error": "In our tests on over 100 crystals, our DFT code's and VASP's mean charges of an element differed by 0.01 e in the median, and by about 0.3 e at most, in perchlorates, where our DFT code's match a calculation with all the electrons."}, "notes": ["Sites are numbered by element in the order of the structure's list, and are given only where an element's atoms differ by 0.05 e or more.", "A Bader charge is not an oxidation state: in a salt it's usually smaller, and in an alloy it also counts how the atoms share the space.", "Our own script averages the atoms' charges, and gives any maximum of the density on a bond between two like atoms of a non-metal or metalloid to those atoms.", "Electrons between the atoms, as in an electride, count as an atom's unless the density has a maximum there."], "values": {"mean_charges_e": {"La": 1.45, "Ga": -0.19, "Ge": -0.9}, "charges_of_unlike_sites_e": {"La1": 1.42, "La2": 1.47, "Ga1": -0.37, "Ga2": -0.01, "Ge1": -0.94, "Ge2": -0.87}, "mean_basin_volumes_Å3": {"La": 23.5, "Ga": 20.7, "Ge": 26.3}}, "structure": {"cell": {"a": 4.51, "b": 4.201, "c": 13.787, "beta": 98.53}, "sites": [["La", "1a", 0, 0, 0], ["La", "2n", 0.1412, 0.5, 0.2827], ["Ga", "2m", 0.329, 0, 0.8213], ["Ga", "2n", 0.2686, 0.5, 0.5414], ["Ge", "2m", 0.3569, 0, 0.645], ["Ge", "2n", 0.4751, 0.5, 0.0906]], "relaxed_in": "r²SCAN", "starting_structure": "a calculated one from the Alexandria database"}, "ground_state": {"method": "r²SCAN", "program": "our DFT code", "energy_above_hull_meV_per_atom": 11, "magnetic_order": "none"}, "run_times": {"this_property": ["Our DFT code, r²SCAN single point with Bader charges (11 atoms, 360 k-points): 19 s on 16 vCPUs (AMD EPYC)."]}}